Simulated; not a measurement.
{"formula": "FeRh3Ga4", "space_group": "P4/mmm", "property": "magnetic moments under pressure", "method": {"name": "r²SCAN, from cells of slightly less and more volume with the shape and atoms relaxed, at 0 K", "program": "dft", "known_error": "In our tests of r²SCAN on three strongly magnetic metals, the net moment's fall with pressure was within 12% of the measured one in two of them, but three times too small in YFe₂, and in 29 crystals whose d ln m/d ln V was 1 or more, another meta-GGA found no magnetic order in half, and typically differed by a factor of two in the rest."}, "notes": ["The remaining notes are on the crystal's structure and ground state.", "r²SCAN puts the magnetic metals Cr, Fe and Co too low in energy beside many of their compounds, so one that has been made can seem unstable, most of all where that element is among its competing phases.", "r²SCAN can give a metal moments that are too large, or that the real one lacks, and can choose the wrong order."], "caution": "The crystal's structure or ground state is in some doubt; see the notes after the results.", "structure": {"cell": {"a": 2.965, "c": 12.155}, "sites": [["Fe", "1a", 0, 0, 0], ["Rh", "1b", 0, 0, 0.5], ["Rh", "2g", 0, 0, 0.2499], ["Ga", "2h", 0.5, 0.5, 0.1217], ["Ga", "2h", 0.5, 0.5, 0.3736]], "relaxed_in": "r²SCAN", "starting_structure": "a calculated one from the Alexandria database"}, "values": {"log_moment_slope_with_log_volume": 1.72, "hydrostatic_bulk_modulus_GPa": 177}, "ground_state": {"method": "r²SCAN", "program": "dft", "energy_above_hull_meV_per_atom": 55, "magnetic_order": "antiferromagnetic"}, "notes_on_the_results": {"notes": ["With 2% less and more volume (steps of 0.02 in ln V), and the shape and atoms relaxed, in the same magnetic order, the pressure changes by +3.71 and −3.37 GPa, which is a bulk modulus of 177 GPa. Each 1% of volume changes a by 0.30% and c by 0.40%.", "The integral of the spin density's size, which is 0.36 μB per atom, changes by −3.59% when squeezed and by +3.30% when stretched, so d ln m/d ln V is 1.72.", "The remaining notes are on the crystal's structure and ground state.", "In its magnetic order, a distortion strains the crystal by up to 0.6%, which is averaged out in the structure that is given."]}, "run_times": {"this_property": ["r²SCAN relaxation in a fixed cell, 6 runs (16 atoms, 400 k-points, spin-polarised): from 32 s (1 step) to 63 s (4 steps) on 16 vCPUs (AMD EPYC), summing to 5.2 min."]}}